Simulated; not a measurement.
{"property": "energy of a planar fault", "host": "BN", "host_structure": "zinc-blende", "fault": "antiphase boundary on (1 1 0)", "condition": "+3% of normal strain", "series": ["The antiphase boundary on (1 1 0) in zinc-blende BN, by normal strain"], "definition": "The energy is the excess over the perfect crystal, for each unit of the fault's area. The two elements change places across the boundary, so that as built like atoms bond, as many of each. As it relaxed, its two sides moved 0.3 Å sideways from the ideal structure's. The strain lies along the normal, with the plane's lattice held, and the crystal free to shear. Every functional's energy is at r²SCAN's constant normal stress, and counts the work done against that, which is most of the strain's effect, so their agreement on it says little.", "method": "r²SCAN, with plane waves and PAW, in a periodic cell of 92 atoms with no vacuum, and two boundaries in its 61 Å. Its structure was searched for in the unstrained neutral crystal. The learned potential PET-MAD relaxed 4 shaken starts, and 4 in cells doubled in the plane. r²SCAN relaxed the ideal structure, the potential's lowest and a shake of the best, with the atoms and the cell's third vector free. No atom was added or removed. The best was then shaken and relaxed again with the normal strain, so a quite different form that this favours would be missed. The plane waves faded out smoothly about a cutoff of 510 eV, with Gaussian smearing of 0.01 eV, and energies are taken to zero width. It was relaxed on 11×8×1 k-points, and its energy is on 18×13×1. The DFT code's search for lower electronic states ran on each final structure, and included magnetic ones. HSE06, PBEsol and LDA repeated it as single points on r²SCAN's structures, at 480, 480 and 480 eV. The structures were scaled by 0.999 for PBEsol and 0.992 for LDA, which brings the pure host to that functional's own volume. HSE06 took the coarser mesh, and its energies add r²SCAN's change from that to the finer one. TASK gave band edges alone. There is no spin–orbit coupling, and no vibration or temperature. Neighbours are listed out to 1.91 Å, or to 1.22 times the nearest one's distance if that is more.", "known_errors": "Boundaries of this sort haven't been checked against measurements. Cells half as long again moved 14 faults' energies by 1.2 mJ/m² (0.5%) on average, and at most by 9 (2.5%). A search with about three times the starts changed none of 19 boundaries drawn at random. The effect of strain or of carriers hasn't been checked against measurements.", "fault_energy_mJ_per_m2": {"r2SCAN": 5973, "HSE06": 5937, "PBEsol": 5637, "LDA": 5811}, "agreement": "The methods agree on the sign. They span 336, or 6% of their mean size.", "band_edges": {"about": "These are one-electron levels of the repeated cell, with no exciton. Each shift is from the perfect crystal's edge, aligned by the atoms' potentials midway between faults, and a narrowing over the gap means that the bands overlap. r²SCAN looked for the edges at the crystal's valleys and along lines of the plane's zone, and the other functionals took its best k-points, which are in the cell's first two reciprocal vectors. A share is a level's within 4 Å of a fault's middle, where 26% of the atoms lie. A level that the fault binds weakly or repels depends on the faults' spacing. A shift away from the gap comes from the repetition, and a lone fault has none. Against 12 measured falls of an exciton's energy at stacking faults, HSE06's narrowing had a median error of 23% (0.03 eV). It was within 15% for six of seven faults in 4H-SiC and 78% too large for the (4,1) fault, and 31 to 52% too small in GaN, ZnO and GaAs. Other boundaries' levels weren't checked. Cells half as long again moved five narrowings by 0.02 eV (14%) on average, and more than doubled 3C-SiC's, which is polar.", "HSE06": {"perfect_gap_eV": 5.443, "narrowing_eV": 1.083, "last_filled_level": {"shift_eV": 1.051, "share_near_a_fault": 0.9, "k_in_the_plane": [0.0, 0.0]}, "first_empty_level": {"shift_eV": -0.032, "share_near_a_fault": 0.32, "k_in_the_plane": [0.0, 0.0]}}, "r2SCAN": {"perfect_gap_eV": 4.649, "narrowing_eV": 1.159, "last_filled_level": {"shift_eV": 1.071, "share_near_a_fault": 0.9, "k_in_the_plane": [0.0, 0.0]}, "first_empty_level": {"shift_eV": -0.088, "share_near_a_fault": 0.44, "k_in_the_plane": [0.0, 0.0]}}, "TASK": {"perfect_gap_eV": 5.102, "narrowing_eV": 1.398, "last_filled_level": {"shift_eV": 1.251, "share_near_a_fault": 0.92, "k_in_the_plane": [0.0, 0.0]}, "first_empty_level": {"shift_eV": -0.148, "share_near_a_fault": 0.54, "k_in_the_plane": [0.0, 0.0]}}, "agreement_on_the_narrowing": "The methods agree on the sign. They span 0.315, or 26% of their mean size."}, "at_the_fault_r2SCAN": {"energy_for_each_cell_of_the_plane_meV": 3434.7, "area_of_that_cell_ang2": 9.21, "on_the_coarser_mesh_mJ_per_m2": 5973, "expansion_along_the_normal_ang": 0.08, "nearest_inequivalent_atoms": [{"element": "B", "height_ang": -4.64, "neighbours_ang": "2 N at 1.562, 1 N at 1.596, 1 N at 1.603", "bader_charge_e": 2.25}, {"element": "N", "height_ang": -4.64, "neighbours_ang": "2 B at 1.562, 2 B at 1.593", "bader_charge_e": -2.25}, {"element": "B", "height_ang": -3.33, "neighbours_ang": "2 N at 1.562, 1 N at 1.578, 1 N at 1.593", "bader_charge_e": 2.26}, {"element": "N", "height_ang": -3.32, "neighbours_ang": "2 B at 1.562, 2 B at 1.603", "bader_charge_e": -2.24}, {"element": "N", "height_ang": -2.03, "neighbours_ang": "2 B at 1.556, 1 B at 1.578, 1 B at 1.585", "bader_charge_e": -2.26}, {"element": "B", "height_ang": -2.0, "neighbours_ang": "2 N at 1.556, 1 N at 1.602, 1 N at 1.626", "bader_charge_e": 2.25}, {"element": "B", "height_ang": -0.69, "neighbours_ang": "2 N at 1.580, 1 N at 1.585, 1 B at 1.717", "bader_charge_e": 1.52}, {"element": "N", "height_ang": -0.69, "neighbours_ang": "1 N at 1.554, 2 B at 1.580, 1 B at 1.626", "bader_charge_e": -1.52}]}, "perfect_crystal_r2SCAN": {"space_group": "F-43m (216)", "unstrained_cell_to_which_the_indices_refer": {"a_ang": 3.61, "b_ang": 3.61, "c_ang": 3.61, "alpha": 90.0, "beta": 90.0, "gamma": 90.0}, "bulk_modulus_at_fixed_shape_and_sites_GPa": 391, "unstrained_gap_eV": 5.0, "stress_xx_yy_zz_GPa_tension_positive": [1.0, 4.8, 26.1], "atoms": [{"element": "B", "neighbours_ang": "2 N at 1.563, 2 N at 1.595", "bader_charge_e": 2.25}, {"element": "N", "neighbours_ang": "2 B at 1.563, 2 B at 1.595", "bader_charge_e": -2.25}]}, "structure_r2SCAN": {"space_group": "Pmma (51)", "cell_ang": [[2.552, 0.0, 0.0], [0.0, 3.61, 0.0], [0.0, 0.0, 60.628]], "atoms_ang": ["B 1.276 1.936 0.578", "N 0.000 2.838 0.578", "B 0.000 0.131 1.893", "N 1.276 1.033 1.892", "B 1.276 1.936 3.207", "N 0.000 2.837 3.207", "B 0.000 0.131 4.522", "N 1.276 1.033 4.521", "B 1.276 1.936 5.836", "N 0.000 2.837 5.836", "B 0.000 0.131 7.151", "N 1.276 1.033 7.150", "B 1.276 1.935 8.464", "N 0.000 2.837 8.466", "B 0.000 0.132 9.781", "N 1.276 1.033 9.776", "B 1.276 1.934 11.091", "N 0.000 2.834 11.103", "B 0.000 0.143 12.416", "N 1.276 1.032 12.386", "B 1.276 1.867 13.733", "N 0.000 2.798 13.732", "N 0.000 -0.092 15.109", "B 1.276 0.839 15.108", "N 1.276 1.674 16.455", "B 0.000 2.563 16.425", "N 0.000 -0.128 17.738", "B 1.276 0.773 17.750", "N 1.276 1.673 19.065", "B 0.000 2.574 19.059", "N 0.000 -0.131 20.374", "B 1.276 0.771 20.377", "N 1.276 1.673 21.691", "B 0.000 2.575 21.690", "N 0.000 -0.131 23.005", "B 1.276 0.771 23.005", "N 1.276 1.673 24.319", "B 0.000 2.575 24.319", "N 0.000 -0.131 25.634", "B 1.276 0.770 25.634", "N 1.276 1.673 26.948", "B 0.000 2.575 26.948", "N 0.000 -0.131 28.263", "B 1.276 0.770 28.263", "N 1.276 1.673 29.577", "B 0.000 2.575 29.577", "N 0.000 -0.131 30.892", "B 1.276 0.770 30.892", "N 1.276 1.673 32.206", "B 0.000 2.575 32.206", "N 0.000 -0.131 33.521", "B 1.276 0.770 33.521", "N 1.276 1.673 34.835", "B 0.000 2.575 34.835", "N 0.000 -0.131 36.150", "B 1.276 0.771 36.150", "N 1.276 1.673 37.464", "B 0.000 2.575 37.465", "N 0.000 -0.131 38.780", "B 1.276 0.771 38.778", "N 1.276 1.673 40.090", "B 0.000 2.574 40.095", "N 0.000 -0.128 41.417", "B 1.276 0.773 41.405", "N 1.276 1.674 42.700", "B 0.000 2.563 42.730", "N 0.000 -0.092 44.045", "B 1.276 0.839 44.047", "B 1.276 1.867 45.422", "N 0.000 2.798 45.423", "B 0.000 0.143 46.739", "N 1.276 1.032 46.768", "B 1.276 1.934 48.064", "N 0.000 2.834 48.052", "B 0.000 0.132 49.373", "N 1.276 1.033 49.379", "B 1.276 1.935 50.690", "N 0.000 2.837 50.688", "B 0.000 0.131 52.004", "N 1.276 1.033 52.005", "B 1.276 1.936 53.319", "N 0.000 2.837 53.318", "B 0.000 0.131 54.633", "N 1.276 1.033 54.633", "B 1.276 1.936 55.948", "N 0.000 2.837 55.947", "B 0.000 0.131 57.262", "N 1.276 1.033 57.262", "B 1.276 1.936 58.577", "N 0.000 2.838 58.577", "B 0.000 0.131 59.891", "N 1.276 1.033 59.891"]}, "run_times": ["r²SCAN relaxation of the perfect crystal, in the DFT code (2 atoms): 6 s on 8 vCPUs (AMD EPYC).", "a search of a boundary's structures on the learned potential PET-MAD (92 atoms): 95 s on 16 vCPUs (AMD EPYC).", "r²SCAN relaxation of a fault, with single points of it and of the perfect crystal, in the DFT code (92 atoms): 1,426 s on 16 vCPUs (AMD EPYC).", "r²SCAN relaxation of a fault under its strain or carriers, with single points of it and of the perfect crystal, in the DFT code (92 atoms): 3,169 s on 16 vCPUs (Intel Xeon).", "HSE06 single points on r²SCAN's structures, in the DFT code (92 atoms): 654 s on 32 vCPUs (Intel Xeon).", "PBEsol search for the perfect crystal's volume, in the DFT code (2 atoms): 4 s on 8 vCPUs (AMD EPYC).", "PBEsol single points on r²SCAN's structures, in the DFT code, 2 runs (92 atoms): 47 to 285 s each on 16 vCPUs (AMD EPYC, Intel Xeon).", "LDA search for the perfect crystal's volume, in the DFT code (2 atoms): 3 s on 8 vCPUs (AMD EPYC).", "LDA single points on r²SCAN's structures, in the DFT code, 2 runs (92 atoms): 76 to 102 s each on 16 vCPUs (AMD EPYC, Intel Xeon).", "TASK single points on r²SCAN's structures, in the DFT code, 2 runs (92 atoms): 76 to 502 s each on 16 vCPUs (AMD EPYC, Intel Xeon)."]}